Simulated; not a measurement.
{"formula": "CsBr2F7", "space_group": "P2_1/c", "property": "Bader charges", "method": {"name": "r²SCAN, with Bader's analysis of the density", "program": "our DFT code", "known_error": "In our tests on over 100 crystals, our DFT code's and VASP's mean charges of an element differed by 0.01 e in the median, and by about 0.3 e at most, in perchlorates, where our DFT code's match a calculation with all the electrons."}, "notes": ["Sites are numbered by element in the order of the structure's list, and are given only where an element's atoms differ by 0.05 e or more.", "A Bader charge is not an oxidation state: in a salt it's usually smaller, and in an alloy it also counts how the atoms share the space.", "Our own script averages the atoms' charges, and gives any maximum of the density on a bond between two like atoms of a non-metal or metalloid to those atoms.", "The remaining notes are on the crystal's structure and ground state.", "The gap of a halide in r²SCAN is typically 25 to 35% too narrow, by our tests."], "structure": {"cell": {"a": 7.693, "b": 8.097, "c": 14.321, "beta": 122.62}, "sites": [["Cs", "4e", 0.1231, 0.084, 0.1911], ["Br", "4e", 0.2392, 0.5765, 0.1207], ["Br", "4e", 0.4819, 0.2211, 0.0192], ["F", "4e", 0.0506, 0.5266, 0.1546], ["F", "4e", 0.083, 0.7329, 0.5431], ["F", "4e", 0.2363, 0.1547, 0.8889], ["F", "4e", 0.2703, 0.7219, 0.8471], ["F", "4e", 0.3881, 0.1118, 0.6987], ["F", "4e", 0.4187, 0.0848, 0.0958], ["F", "4e", 0.4648, 0.6167, 0.0807]], "relaxed_in": "r²SCAN", "starting_structure": "a calculated one from the Materials Project"}, "values": {"mean_charges_e": {"Cs": 0.96, "Br": 1.55, "F": -0.58}, "charges_of_unlike_sites_e": {"F1": -0.53, "F2": -0.61, "F3": -0.6, "F4": -0.6, "F5": -0.58, "F6": -0.53, "F7": -0.61}, "mean_basin_volumes_Å3": {"Cs": 35.6, "Br": 18.6, "F": 16.4}}, "ground_state": {"method": "r²SCAN", "program": "our DFT code", "energy_above_hull_meV_per_atom": 0, "magnetic_order": "none"}, "run_times": {"this_property": ["Our DFT code, r²SCAN single point with Bader charges (40 atoms, 60 k-points): 33 s on 16 vCPUs (AMD EPYC)."]}}